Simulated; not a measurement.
{"formula": "V2Ni3Rh3", "space_group": "Pmmm", "property": "magnetic moments under pressure", "method": {"name": "r²SCAN, from cells of slightly less and more volume with the shape and atoms relaxed, at 0 K", "program": "dft", "known_error": "In our tests of r²SCAN on three strongly magnetic metals, the net moment's fall with pressure was within 12% of the measured one in two of them, but three times too small in YFe₂, and in 29 crystals whose d ln m/d ln V was 1 or more, another meta-GGA found no magnetic order in half, and typically differed by a factor of two in the rest."}, "caution": "The crystal's structure or ground state is in some doubt; see the notes after the results.", "values": {"log_moment_slope_with_log_volume": 7.66, "hydrostatic_bulk_modulus_GPa": 234}, "structure": {"cell": {"a": 3.688, "b": 3.758, "c": 7.096}, "sites": [["V", "2q", 0, 0, 0.2477], ["Ni", "1e", 0, 0.5, 0], ["Ni", "2t", 0.5, 0.5, 0.2462], ["Rh", "1b", 0.5, 0, 0], ["Rh", "1d", 0.5, 0, 0.5], ["Rh", "1g", 0, 0.5, 0.5]], "relaxed_in": "r²SCAN", "starting_structure": "a calculated one from the Alexandria database"}, "ground_state": {"method": "r²SCAN", "program": "dft", "energy_above_hull_meV_per_atom": 19, "magnetic_order": "ferrimagnetic"}, "notes_on_the_results": {"notes": ["With 2% less and more volume (steps of 0.02 in ln V), and the shape and atoms relaxed, in the same magnetic order, the pressure changes by +4.96 and −4.41 GPa, which is a bulk modulus of 234 GPa. Each 1% of volume changes a by 0.32%, b by 0.37% and c by 0.31%.", "The integral of the spin density's size, which is 0.45 μB per atom, changes by −14.77% when squeezed and by +15.85% when stretched, so d ln m/d ln V is 7.66. The net moment changes by +0.014 and −0.030 μB per formula unit.", "The remaining notes are on the crystal's structure and ground state.", "DFT often gives a metal weak moments that the real one lacks, so this one's may not be real."]}, "run_times": {"this_property": ["r²SCAN relaxation in a fixed cell, 6 runs (8 atoms, 900 k-points, spin-polarised): from 27 s (1 step) to 56 s (3 steps) on 16 vCPUs, summing to 4.2 min."]}}